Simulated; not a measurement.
{"formula": "Ca4As2Se", "space_group": "Fd-3m", "property": "orbital make-up of the electronic states", "method": {"name": "r²SCAN+rVV10, with Löwdin's projections of the states", "program": "our DFT code", "known_error": "In our tests on 61 crystals, our DFT code and VASP agreed within 0.05 eV on a centre and 1 point on a share nine times in ten, but another choice of orbitals often changes a share by 10 to 60% of itself, and typically moves a centre by 0.1 eV, or by 0.3 for an early metal's d and 0.7 for a metal's p."}, "notes": ["Our DFT code projects the states on free atoms' orbitals, made orthogonal by Löwdin's method, and our own script averages over energy, so counts and shares are approximate.", "A shell's centre is the mean energy of the middle 80% of its filled states, over all its element's atoms, and its marks are the means around their 10% and 90% points. Its count includes its share of the bonds, so a formally empty shell has one too.", "Energies are from the valence-band top, and states are counted down to −17 eV. A shell may have gaps between its marks, so its centre is a mean and needn't be a level. Weight in a distant band can pull a mark far out, and the centre too.", "The shares of the highest filled and the lowest empty state are means over any states that are degenerate with them. Those within 0.3 eV can differ, since a flatter band nearby can outweigh that state.", "The empty d shell of Ca is projected on for the shares, and not for the counts.", "The d shell of Ca is wide enough to take in part of the neighbours' states, so its weight in the filled states can be too high.", "These states are calculated without spin–orbit coupling, which would split Se 4p.", "The remaining notes are on the crystal's structure and ground state.", "The gap in r²SCAN+rVV10 is typically 20 to 30% too narrow, by our tests."], "caution": "Some of these results are doubtful; see the notes after them.", "structure": {"origin_choice": 2, "cell": {"a": 12.198}, "sites": [["Ca", "32e", 0.2368, 0.2368, 0.2368], ["As", "16c", 0, 0, 0], ["Se", "8b", 0.375, 0.375, 0.375]], "relaxed_in": "r²SCAN+rVV10", "starting_structure": "a calculated one from the Alexandria database"}, "values": {"filled_shells": {"As 4s": {"electrons_per_atom": 1.8, "centre_eV": -8.9, "lower_mark_eV": -9.2, "upper_mark_eV": -8.7}, "As 4p": {"electrons_per_atom": 5.0, "centre_eV": -0.75, "lower_mark_eV": -1.8, "upper_mark_eV": -0.1}, "Se 4p": {"electrons_per_atom": 5.4, "centre_eV": -1.96, "lower_mark_eV": -2.3, "upper_mark_eV": -1.2}}, "shares_within_0.3_eV_of_the_valence_band_top_percent": {"As 4p": 74, "Ca 3d": 23, "the rest": 2}, "shares_within_0.3_eV_of_the_conduction_band_bottom_percent": {"Ca 3d": 40, "As 4s": 11, "As 4p": 2, "Se 4p": 1, "the rest": 46}, "shares_of_the_highest_filled_state_percent": {"As 4p": 72, "Ca 3d": 26, "Se 4p": 1, "the rest": 1}, "shares_of_the_lowest_empty_state_percent": {"Ca 3d": 31, "As 4s": 15, "the rest": 54}}, "ground_state": {"method": "r²SCAN+rVV10", "program": "our DFT code", "energy_above_hull_meV_per_atom": 128, "magnetic_order": "none"}, "notes_on_the_results": {"notes": ["The rest of the states lies in shells that aren't named, such as most elements' outer s, or in no orbital, as between the atoms. At the conduction-band bottom it is so large that the named shells are a poor description. Most metals' empty p shells aren't projected on, so their neighbours' counts and shares take in part of that weight."]}, "run_times": {"this_property": ["Our DFT code, r²SCAN+rVV10 single point with density of states, 2 runs (14 atoms, 4×4×4 k-mesh, 8×8×8 k-mesh for the density of states): 18 to 22 s each on 16 vCPUs (AMD EPYC).", "Of these, the runs added for the analysis of the shells (methods run: r²SCAN+rVV10) used 5.9 vCPU-minutes.", "Of these, the runs added for the analysis of the band edges (methods run: r²SCAN+rVV10) used 4.8 vCPU-minutes.", "A calculation may also rest on runs that weren't added for it."]}}